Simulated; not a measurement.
{"series": "Zr through openings in graphene", "what_changes": "the opening", "about": "These values are gathered from the members' own records, and the series may have further members that aren't given here. A pair of members is compared in the methods that have both. The methods disagree on it if two put it in opposite orders, each by more than any stated margin, and it's otherwise too close to tell if one is within that margin. Signs are counted likewise. A percentage is null where the mean size is within the margin. Agreement between methods doesn't show that they're right.", "quantities": [{"quantity": "the barrier for one neutral atom to pass through, from where it lands on the upper face (0 where it falls into the opening; a low one can hide a deep trap, as it leaves out the energy to get away), in eV", "methods_and_checks": ["Plane-wave PAW DFT in our DFT code, on a neutral, free-standing sheet. r²SCAN+rVV10 (in TaS₂ and NbS₂, rev-vdW-DF2) relaxed the minima and paths, which the learned potential PET-MAD-S 1.6 proposed, and the other functionals are single points at its structures. The barriers are unchecked, as we found no measured one for a metal's passage through a known opening. Against related measurements, mostly on supported sheets or bulk crystals, r²SCAN+rVV10 missed two of our marks. Taking a top under the free atom's energy plus 0.3 eV as passable, it gave 4 of 5 reported outcomes (3 of them inferred with DFT's help), but not the only one that was blocked, Au at bilayer silica. For K on graphene it gave a binding 46% (0.46 eV) stronger, and a height just over 7% lower, than those on graphite, against marks of 25% and 7%. It met our marks on 6 bond lengths in graphene's holes (1.2% off on average; 4 are EXAFS fits of N-doped carbon powders) and on adatoms' sites and magnetism (5 of 6 right, but not Co's site). The search can miss a lower path or minimum. A second one, with other random starts and twice the effort, moved 5 of 58 random cases' barriers by over 0.1 eV: one down by 0.4 eV (53%), and four up by 8 to 14%. Another learned potential led DFT to a barrier over 0.1 eV lower in 2 of 27 (by 4 to 5%), and to such a deeper minimum in 1 of 28 (by 7% of its binding). Cells about twice as large moved 10 barriers by 0.05 eV on average (1.5% of their mean, but 45% of the smallest), and their binding energies by up to 7%, though the cases that depend most on the k-mesh weren't among them. In 4 cases VASP, on the same structures, differed by up to 0.02 eV in the barrier (at most 8%) and up to 0.13 eV in the binding energy (29% of that one)."], "members": [{"member": "a 21.8° tilt boundary of pentagons and heptagons", "r²SCAN+rVV10": 5.24, "HSE06+rVV10": 5.74, "rev-vdW-DF2": 4.98, "RPBE": 4.8}, {"member": "no defect", "note": "In r²SCAN+rVV10 the cell's moment is 3 μB at the upper landing and 1 at the top, so the barrier assumes that the spin changes freely on the way.", "r²SCAN+rVV10": 7.2, "HSE06+rVV10": 7.57, "rev-vdW-DF2": 6.77, "RPBE": 6.46}, {"member": "a single C vacancy", "note": "In r²SCAN+rVV10 the opening holds the atom 6.4 eV more tightly than the perfect sheet does, so getting away costs more than passing.", "r²SCAN+rVV10": 5.07, "HSE06+rVV10": 5.19, "rev-vdW-DF2": 5.02, "RPBE": 4.85}, {"member": "a single C vacancy whose 3 rim atoms are replaced by N", "note": "In r²SCAN+rVV10 the opening holds the atom 4.4 eV more tightly than the perfect sheet does, so getting away costs more than passing.", "r²SCAN+rVV10": 2.0, "HSE06+rVV10": 2.21, "rev-vdW-DF2": 1.83, "RPBE": 1.71}, {"member": "a divacancy", "note": "In r²SCAN+rVV10 the opening holds the atom 6.3 eV more tightly than the perfect sheet does, so getting away costs more than passing.", "r²SCAN+rVV10": 2.36, "HSE06+rVV10": 2.41, "rev-vdW-DF2": 2.35, "RPBE": 2.2}, {"member": "a divacancy rebuilt as three pentagons and three heptagons", "note": "A trap lies on the path, out of which the atom has to climb about 5.2 eV in r²SCAN+rVV10, more than the barrier from above. In r²SCAN+rVV10 the cell's moment is 2 μB at the upper landing and 0 at the top, so the barrier assumes that the spin changes freely on the way.", "r²SCAN+rVV10": 4.16, "HSE06+rVV10": 4.5, "rev-vdW-DF2": 3.98, "RPBE": 4.09}, {"member": "a divacancy whose 4 rim atoms are replaced by N", "note": "In r²SCAN+rVV10 the opening holds the atom 7.0 eV more tightly than the perfect sheet does, so getting away costs more than passing.", "r²SCAN+rVV10": 1.46, "HSE06+rVV10": 1.42, "rev-vdW-DF2": 1.39, "RPBE": 1.44}, {"member": "a divacancy whose 4 rim atoms are replaced by N and O in turn", "note": "A trap lies on the path, out of which the atom has to climb about 3.0 eV in r²SCAN+rVV10, more than the barrier from above. In r²SCAN+rVV10 the cell's moment is 0 μB at the upper landing and 2 at the top, so the barrier assumes that the spin changes freely on the way. In r²SCAN+rVV10 the opening holds the atom 5.6 eV more tightly than the perfect sheet does, so getting away costs more than passing.", "r²SCAN+rVV10": 2.62, "HSE06+rVV10": 2.71, "rev-vdW-DF2": 2.64, "RPBE": 2.9}, {"member": "a divacancy whose 4 rim atoms are replaced by O", "note": "In r²SCAN+rVV10 the opening holds the atom 3.7 eV more tightly than the perfect sheet does, so getting away costs more than passing.", "r²SCAN+rVV10": 1.56, "HSE06+rVV10": 1.5, "rev-vdW-DF2": 1.33, "RPBE": 1.23}, {"member": "a divacancy whose 4 rim atoms each carry one H", "note": "In r²SCAN+rVV10 the opening holds the atom 1.6 eV more tightly than the perfect sheet does, so getting away costs more than passing.", "r²SCAN+rVV10": 1.28, "HSE06+rVV10": 1.36, "rev-vdW-DF2": 1.25, "RPBE": 1.3}, {"member": "a trivacancy", "note": "A negative barrier means that those single points put the top's structure under the landing's, so that they show no barrier at that structure. In r²SCAN+rVV10 the opening holds the atom 7.2 eV more tightly than the perfect sheet does, so getting away costs more than passing.", "r²SCAN+rVV10": 0.03, "HSE06+rVV10": -0.01, "rev-vdW-DF2": 0.07, "RPBE": 0.1}, {"member": "a four-atom hole (one C and its three neighbours)", "note": "In r²SCAN+rVV10 the opening holds the atom 5.1 eV more tightly than the perfect sheet does, so getting away costs more than passing.", "r²SCAN+rVV10": 0.19, "HSE06+rVV10": 0.3, "rev-vdW-DF2": 0.25, "RPBE": 0.32}, {"member": "a four-atom hole (one C and its three neighbours) whose 6 rim atoms each carry one H", "note": "In r²SCAN+rVV10 the cell's moment is 2 μB at the upper landing and 0 at the top, so the barrier assumes that the spin changes freely on the way. In r²SCAN+rVV10 the opening holds the atom 1.8 eV more tightly than the perfect sheet does, so getting away costs more than passing.", "r²SCAN+rVV10": 0.16, "HSE06+rVV10": 0.14, "rev-vdW-DF2": 0.06, "RPBE": 0.3}, {"member": "a six-atom hole (one ring)", "note": "From above the atom relaxes as far as it does from below, so no barrier was found on the way in. What holds it back is the depth of its minimum. In r²SCAN+rVV10 the opening holds the atom 8.1 eV more tightly than the perfect sheet does, so getting away costs more than passing.", "r²SCAN+rVV10": 0.0}, {"member": "a six-atom hole (one ring) whose 6 rim atoms are replaced by N", "note": "From above the atom relaxes as far as it does from below, so no barrier was found on the way in. What holds it back is the depth of its minimum. In r²SCAN+rVV10 the opening holds the atom 6.3 eV more tightly than the perfect sheet does, so getting away costs more than passing.", "r²SCAN+rVV10": 0.0}, {"member": "a six-atom hole (one ring) whose 6 rim atoms are replaced by O", "note": "From above the atom relaxes as far as it does from below, so no barrier was found on the way in. What holds it back is the depth of its minimum. Another drop stopped further out, at a height of 1.9 Å and 0.9 eV higher in r²SCAN+rVV10, and the hop in from there wasn't climbed. In r²SCAN+rVV10 the opening holds the atom 3.4 eV more tightly than the perfect sheet does, so getting away costs more than passing.", "r²SCAN+rVV10": 0.0}, {"member": "a six-atom hole (one ring) whose 6 rim atoms each carry one F", "note": "A trap lies on the path, out of which the atom has to climb about 8.3 eV in r²SCAN+rVV10, more than the barrier from above.", "r²SCAN+rVV10": 0.4, "HSE06+rVV10": 0.6, "rev-vdW-DF2": 0.29, "RPBE": 0.32}, {"member": "a six-atom hole (one ring) whose 6 rim atoms each carry one H", "r²SCAN+rVV10": 0.82, "HSE06+rVV10": 0.96, "rev-vdW-DF2": 0.81, "RPBE": 0.9}], "agreement": {"margin": 0.1, "all methods": {"on_each_member's_sign": {"agree": 13, "disagree": 0, "too_close_to_tell": 2}, "on_each_pair's_order": {"agree": 97, "disagree": 0, "too_close_to_tell": 8}}, "HSE06+rVV10 against r²SCAN+rVV10": {"on_each_member's_sign": {"agree": 14, "disagree": 0}, "on_each_pair's_order": {"agree": 102, "disagree": 0, "too_close_to_tell": 3}, "mean_difference": 0.137, "mean_absolute_difference_as_percent_of_the_mean_size": 6.9, "mean_absolute_difference_in_changes_between_members_as_percent_of_their_mean_size": 7.6}, "rev-vdW-DF2 against r²SCAN+rVV10": {"on_each_member's_sign": {"agree": 13, "disagree": 0, "too_close_to_tell": 2}, "on_each_pair's_order": {"agree": 99, "disagree": 0, "too_close_to_tell": 6}, "mean_difference": -0.102, "mean_absolute_difference_as_percent_of_the_mean_size": 5.1, "mean_absolute_difference_in_changes_between_members_as_percent_of_their_mean_size": 6.1}, "RPBE against r²SCAN+rVV10": {"on_each_member's_sign": {"agree": 14, "disagree": 0}, "on_each_pair's_order": {"agree": 99, "disagree": 0, "too_close_to_tell": 6}, "mean_difference": -0.109, "mean_absolute_difference_as_percent_of_the_mean_size": 8.9, "mean_absolute_difference_in_changes_between_members_as_percent_of_their_mean_size": 12.2}}}, {"quantity": "the atom's binding energy in the deepest minimum that was found at the opening with the sheet's atoms in their places, from the free atom (positive where it binds), in eV", "methods_and_checks": ["Plane-wave PAW DFT in our DFT code, on a neutral, free-standing sheet. r²SCAN+rVV10 (in TaS₂ and NbS₂, rev-vdW-DF2) relaxed the minima and paths, which the learned potential PET-MAD-S 1.6 proposed, and the other functionals are single points at its structures. The barriers are unchecked, as we found no measured one for a metal's passage through a known opening. Against related measurements, mostly on supported sheets or bulk crystals, r²SCAN+rVV10 missed two of our marks. Taking a top under the free atom's energy plus 0.3 eV as passable, it gave 4 of 5 reported outcomes (3 of them inferred with DFT's help), but not the only one that was blocked, Au at bilayer silica. For K on graphene it gave a binding 46% (0.46 eV) stronger, and a height just over 7% lower, than those on graphite, against marks of 25% and 7%. It met our marks on 6 bond lengths in graphene's holes (1.2% off on average; 4 are EXAFS fits of N-doped carbon powders) and on adatoms' sites and magnetism (5 of 6 right, but not Co's site). The search can miss a lower path or minimum. A second one, with other random starts and twice the effort, moved 5 of 58 random cases' barriers by over 0.1 eV: one down by 0.4 eV (53%), and four up by 8 to 14%. Another learned potential led DFT to a barrier over 0.1 eV lower in 2 of 27 (by 4 to 5%), and to such a deeper minimum in 1 of 28 (by 7% of its binding). Cells about twice as large moved 10 barriers by 0.05 eV on average (1.5% of their mean, but 45% of the smallest), and their binding energies by up to 7%, though the cases that depend most on the k-mesh weren't among them. In 4 cases VASP, on the same structures, differed by up to 0.02 eV in the barrier (at most 8%) and up to 0.13 eV in the binding energy (29% of that one)."], "members": [{"member": "a 21.8° tilt boundary of pentagons and heptagons", "r²SCAN+rVV10": 3.01, "HSE06+rVV10": 3.36, "rev-vdW-DF2": 3.24, "RPBE": 2.54}, {"member": "no defect", "r²SCAN+rVV10": 1.86, "HSE06+rVV10": 2.01, "rev-vdW-DF2": 2.15, "RPBE": 1.39}, {"member": "a single C vacancy", "r²SCAN+rVV10": 8.29, "HSE06+rVV10": 8.79, "rev-vdW-DF2": 8.71, "RPBE": 7.86}, {"member": "a single C vacancy whose 3 rim atoms are replaced by N", "r²SCAN+rVV10": 6.25, "HSE06+rVV10": 6.41, "rev-vdW-DF2": 6.68, "RPBE": 5.7}, {"member": "a divacancy", "r²SCAN+rVV10": 8.13, "HSE06+rVV10": 8.53, "rev-vdW-DF2": 7.94, "RPBE": 6.88}, {"member": "a divacancy rebuilt as three pentagons and three heptagons", "note": "In r²SCAN+rVV10 a minimum with an atom of the sheet out of its place lies 2.68 eV deeper.", "r²SCAN+rVV10": 4.22, "HSE06+rVV10": 4.72, "rev-vdW-DF2": 4.31, "RPBE": 3.59}, {"member": "a divacancy whose 4 rim atoms are replaced by N", "r²SCAN+rVV10": 8.84, "HSE06+rVV10": 8.99, "rev-vdW-DF2": 8.94, "RPBE": 7.8}, {"member": "a divacancy whose 4 rim atoms are replaced by N and O in turn", "note": "In its deepest minimum the guest has opened a bond of the sheet, and pushed one O 1.7 Å from its site. That minimum still counts, as each atom keeps at least half of its bonds.", "r²SCAN+rVV10": 7.47, "HSE06+rVV10": 7.57, "rev-vdW-DF2": 7.69, "RPBE": 6.7}, {"member": "a divacancy whose 4 rim atoms are replaced by O", "note": "In r²SCAN+rVV10 a minimum with an atom of the sheet out of its place lies 0.85 eV deeper.", "r²SCAN+rVV10": 5.55, "HSE06+rVV10": 5.47, "rev-vdW-DF2": 5.69, "RPBE": 4.92}, {"member": "a divacancy whose 4 rim atoms each carry one H", "note": "In r²SCAN+rVV10 a minimum with an atom of the sheet out of its place lies 0.51 eV deeper.", "r²SCAN+rVV10": 3.49, "HSE06+rVV10": 3.8, "rev-vdW-DF2": 3.91, "RPBE": 3.06}, {"member": "a trivacancy", "r²SCAN+rVV10": 9.1, "HSE06+rVV10": 9.51, "rev-vdW-DF2": 9.03, "RPBE": 7.9}, {"member": "a four-atom hole (one C and its three neighbours)", "r²SCAN+rVV10": 6.97, "HSE06+rVV10": 7.35, "rev-vdW-DF2": 6.78, "RPBE": 5.74}, {"member": "a four-atom hole (one C and its three neighbours) whose 6 rim atoms each carry one H", "r²SCAN+rVV10": 3.63, "HSE06+rVV10": 3.81, "rev-vdW-DF2": 4.13, "RPBE": 3.18}, {"member": "a six-atom hole (one ring)", "r²SCAN+rVV10": 9.99, "HSE06+rVV10": 10.45, "rev-vdW-DF2": 11.14, "RPBE": 10.35}, {"member": "a six-atom hole (one ring) whose 6 rim atoms are replaced by N", "r²SCAN+rVV10": 8.19, "HSE06+rVV10": 7.98, "rev-vdW-DF2": 8.45, "RPBE": 7.59}, {"member": "a six-atom hole (one ring) whose 6 rim atoms are replaced by O", "note": "In r²SCAN+rVV10 a minimum with an atom of the sheet out of its place lies 1.34 eV deeper.", "r²SCAN+rVV10": 5.22, "HSE06+rVV10": 5.24, "rev-vdW-DF2": 5.38, "RPBE": 4.63}, {"member": "a six-atom hole (one ring) whose 6 rim atoms each carry one F", "note": "In r²SCAN+rVV10 a minimum with an atom of the sheet out of its place lies 7.88 eV deeper.", "r²SCAN+rVV10": 2.21, "HSE06+rVV10": 2.35, "rev-vdW-DF2": 2.52, "RPBE": 1.74}, {"member": "a six-atom hole (one ring) whose 6 rim atoms each carry one H", "note": "In r²SCAN+rVV10 a minimum away from the opening lies 0.05 eV deeper.", "r²SCAN+rVV10": 2.24, "HSE06+rVV10": 2.4, "rev-vdW-DF2": 2.55, "RPBE": 1.88}], "agreement": {"margin": 0.1, "all methods": {"on_each_member's_sign": {"agree": 18, "disagree": 0}, "on_each_pair's_order": {"agree": 145, "too_close_to_tell": 7}}, "HSE06+rVV10 against r²SCAN+rVV10": {"on_each_member's_sign": {"agree": 18, "disagree": 0}, "on_each_pair's_order": {"agree": 149, "disagree": 0, "too_close_to_tell": 4}, "mean_difference": 0.227, "mean_absolute_difference_as_percent_of_the_mean_size": 4.5, "mean_absolute_difference_in_changes_between_members_as_percent_of_their_mean_size": 7.3}, "rev-vdW-DF2 against r²SCAN+rVV10": {"on_each_member's_sign": {"agree": 18, "disagree": 0}, "on_each_pair's_order": {"agree": 148, "disagree": 0, "too_close_to_tell": 5}, "mean_difference": 0.254, "mean_absolute_difference_as_percent_of_the_mean_size": 5.2, "mean_absolute_difference_in_changes_between_members_as_percent_of_their_mean_size": 10.0}, "RPBE against r²SCAN+rVV10": {"on_each_member's_sign": {"agree": 18, "disagree": 0}, "on_each_pair's_order": {"agree": 146, "disagree": 0, "too_close_to_tell": 7}, "mean_difference": -0.623, "mean_absolute_difference_as_percent_of_the_mean_size": 11.4, "mean_absolute_difference_in_changes_between_members_as_percent_of_their_mean_size": 13.0}}}]}